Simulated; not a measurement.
{"series": "Ions by the loss of F from TiF₄₋ₙ(NMe2)ₙ, in the gas", "what_changes": "the number of F ligands that NMe2 replaces, n", "about": "These values are gathered from the members' own records, and the series may have further members that aren't given here. A pair of members is compared in the methods that have both. The methods disagree on it if two put it in opposite orders, each by more than any stated margin, and it's otherwise too close to tell if one is within that margin. Signs are counted likewise. A percentage is null where the mean size is within the margin. Agreement between methods doesn't show that they're right.", "quantities": [{"quantity": "the threshold at 0 K of dissociative attachment, with the electron on what is lost, in eV", "methods_and_checks": ["A threshold is the least energy that an electron has to bring for the parts at rest, with no barrier or resonance calculated, and a negative one means that the step gives out energy. Single points in PySCF, in a triple-zeta basis with diffuse functions (quadruple zeta for CCSD(T)), on ωB97X-D3(BJ) structures, with a shared spin–orbit shift and, unless the value is vertical, zero-point energy. A member may never have been made. Each ion has the lowest form that any start reached. Other isomers weren't searched for, and may lie lower. Thresholds of attachment aren't checked against measurements."], "members": [{"member": "e⁻ + TiF4 → TiF3 + F⁻", "ωB97M-V": 2.24, "PBE0-D3(BJ)": 2.37, "r²SCAN-D4": 2.73, "B2GP-PLYP-D3(BJ)": 2.35, "CCSD(T)": 2.42}, {"member": "e⁻ + TiF3(NMe2) → TiF2(NMe2) + F⁻", "ωB97M-V": 2.38, "PBE0-D3(BJ)": 2.49, "r²SCAN-D4": 2.78, "B2GP-PLYP-D3(BJ)": 2.54, "CCSD(T)": 2.6}, {"member": "e⁻ + TiF2(NMe2)2 → TiF(NMe2)2 + F⁻", "ωB97M-V": 2.65, "PBE0-D3(BJ)": 2.73, "r²SCAN-D4": 3.0, "B2GP-PLYP-D3(BJ)": 2.86}], "agreement": {"margin": 0.05, "all methods": {"on_each_member's_sign": {"agree": 3, "disagree": 0}, "on_each_pair's_order": {"agree": 2, "disagree": 0, "too_close_to_tell": 1}}, "PBE0-D3(BJ) against ωB97M-V": {"on_each_member's_sign": {"agree": 3, "disagree": 0}, "on_each_pair's_order": {"agree": 3, "disagree": 0}, "mean_difference": 0.107, "mean_absolute_difference_as_percent_of_the_mean_size": 4.4, "mean_absolute_difference_in_changes_between_members_as_percent_of_their_mean_size": 12.2}, "r²SCAN-D4 against ωB97M-V": {"on_each_member's_sign": {"agree": 3, "disagree": 0}, "on_each_pair's_order": {"agree": 2, "disagree": 0, "too_close_to_tell": 1}, "mean_difference": 0.413, "mean_absolute_difference_as_percent_of_the_mean_size": 17.1, "mean_absolute_difference_in_changes_between_members_as_percent_of_their_mean_size": 34.1}, "B2GP-PLYP-D3(BJ) against ωB97M-V": {"on_each_member's_sign": {"agree": 3, "disagree": 0}, "on_each_pair's_order": {"agree": 3, "disagree": 0}, "mean_difference": 0.16, "mean_absolute_difference_as_percent_of_the_mean_size": 6.6, "mean_absolute_difference_in_changes_between_members_as_percent_of_their_mean_size": 24.4}, "CCSD(T) against ωB97M-V": {"on_each_member's_sign": {"agree": 2, "disagree": 0}, "on_each_pair's_order": {"agree": 1, "disagree": 0}, "mean_difference": 0.2, "mean_absolute_difference_as_percent_of_the_mean_size": 8.7, "mean_absolute_difference_in_changes_between_members_as_percent_of_their_mean_size": 28.6}}}, {"quantity": "the threshold at 0 K of dissociative ionisation, in eV", "methods_and_checks": ["A threshold is the least energy that an electron has to bring for the parts at rest, with no barrier or resonance calculated, and a negative one means that the step gives out energy. Single points in PySCF, in a triple-zeta basis with diffuse functions (quadruple zeta for CCSD(T)), on ωB97X-D3(BJ) structures, with a shared spin–orbit shift and, unless the value is vertical, zero-point energy. A member may never have been made. Each ion has the lowest form that any start reached. Other isomers weren't searched for, and may lie lower. The check that follows covers only the members that are marked as within it. On 16 measured thresholds of dissociative ionisation (of halomethanes, three hydrides and three carbonyls), ωB97M-V is off by a mean of 0.25 eV (2.1%), which passes the limit of 3% that was set beforehand, as do its trends."], "members": [{"member": "e⁻ + TiF4 → TiF3⁺ + F + 2 e⁻", "ωB97M-V": 15.04, "PBE0-D3(BJ)": 14.96, "r²SCAN-D4": 15.06, "B2GP-PLYP-D3(BJ)": 15.06, "CCSD(T)": 15.17}, {"member": "e⁻ + TiF3(NMe2) → TiF2(NMe2)⁺ + F + 2 e⁻", "ωB97M-V": 13.31, "PBE0-D3(BJ)": 13.19, "r²SCAN-D4": 13.34, "B2GP-PLYP-D3(BJ)": 13.22, "CCSD(T)": 13.35}], "agreement": {"margin": 0.05, "all methods": {"on_each_member's_sign": {"agree": 2, "disagree": 0}, "on_each_pair's_order": {"agree": 1, "disagree": 0}}, "PBE0-D3(BJ) against ωB97M-V": {"on_each_member's_sign": {"agree": 2, "disagree": 0}, "on_each_pair's_order": {"agree": 1, "disagree": 0}, "mean_difference": -0.1, "mean_absolute_difference_as_percent_of_the_mean_size": 0.7, "mean_absolute_difference_in_changes_between_members_as_percent_of_their_mean_size": 2.3}, "r²SCAN-D4 against ωB97M-V": {"on_each_member's_sign": {"agree": 2, "disagree": 0}, "on_each_pair's_order": {"agree": 1, "disagree": 0}, "mean_difference": 0.025, "mean_absolute_difference_as_percent_of_the_mean_size": 0.2, "mean_absolute_difference_in_changes_between_members_as_percent_of_their_mean_size": 0.6}, "B2GP-PLYP-D3(BJ) against ωB97M-V": {"on_each_member's_sign": {"agree": 2, "disagree": 0}, "on_each_pair's_order": {"agree": 1, "disagree": 0}, "mean_difference": -0.035, "mean_absolute_difference_as_percent_of_the_mean_size": 0.4, "mean_absolute_difference_in_changes_between_members_as_percent_of_their_mean_size": 6.4}, "CCSD(T) against ωB97M-V": {"on_each_member's_sign": {"agree": 2, "disagree": 0}, "on_each_pair's_order": {"agree": 1, "disagree": 0}, "mean_difference": 0.085, "mean_absolute_difference_as_percent_of_the_mean_size": 0.6, "mean_absolute_difference_in_changes_between_members_as_percent_of_their_mean_size": 5.2}}}, {"quantity": "the threshold at 0 K of dissociative attachment, with the electron on what remains, in eV", "methods_and_checks": ["A threshold is the least energy that an electron has to bring for the parts at rest, with no barrier or resonance calculated, and a negative one means that the step gives out energy. Single points in PySCF, in a triple-zeta basis with diffuse functions (quadruple zeta for CCSD(T)), on ωB97X-D3(BJ) structures, with a shared spin–orbit shift and, unless the value is vertical, zero-point energy. A member may never have been made. Each ion has the lowest form that any start reached. Other isomers weren't searched for, and may lie lower. Thresholds of attachment aren't checked against measurements."], "members": [{"member": "e⁻ + TiF4 → TiF3⁻ + F", "note": "In the reference determinant of CCSD(T), TiF3⁻ is a mixture of spins (⟨S²⟩ is 0.57, against 0.00 for a pure singlet), which makes CCSD(T) less sure.", "ωB97M-V": 4.51, "PBE0-D3(BJ)": 4.7, "r²SCAN-D4": 5.16, "B2GP-PLYP-D3(BJ)": 4.79, "CCSD(T)": 4.78}, {"member": "e⁻ + TiF3(NMe2) → TiF2(NMe2)⁻ + F", "note": "The methods disagree on the spin of TiF2(NMe2)⁻: in CCSD(T) the singlet, at the neutral's structure, is 0.12 eV below the relaxed triplet that is given, in electronic energy. CCSD(T) is unsure, since its triples move it by 0.63 eV for this value. The singlet of TiF2(NMe2)⁻ lies too close to its triplet to be sure of its spin.", "ωB97M-V": 5.21, "PBE0-D3(BJ)": 5.19, "r²SCAN-D4": 5.71, "B2GP-PLYP-D3(BJ)": 5.46, "CCSD(T)": 5.53}], "agreement": {"margin": 0.05, "all methods": {"on_each_member's_sign": {"agree": 2, "disagree": 0}, "on_each_pair's_order": {"agree": 1, "disagree": 0}}, "PBE0-D3(BJ) against ωB97M-V": {"on_each_member's_sign": {"agree": 2, "disagree": 0}, "on_each_pair's_order": {"agree": 1, "disagree": 0}, "mean_difference": 0.085, "mean_absolute_difference_as_percent_of_the_mean_size": 2.2, "mean_absolute_difference_in_changes_between_members_as_percent_of_their_mean_size": 30.0}, "r²SCAN-D4 against ωB97M-V": {"on_each_member's_sign": {"agree": 2, "disagree": 0}, "on_each_pair's_order": {"agree": 1, "disagree": 0}, "mean_difference": 0.575, "mean_absolute_difference_as_percent_of_the_mean_size": 11.8, "mean_absolute_difference_in_changes_between_members_as_percent_of_their_mean_size": 21.4}, "B2GP-PLYP-D3(BJ) against ωB97M-V": {"on_each_member's_sign": {"agree": 2, "disagree": 0}, "on_each_pair's_order": {"agree": 1, "disagree": 0}, "mean_difference": 0.265, "mean_absolute_difference_as_percent_of_the_mean_size": 5.5, "mean_absolute_difference_in_changes_between_members_as_percent_of_their_mean_size": 4.3}, "CCSD(T) against ωB97M-V": {"on_each_member's_sign": {"agree": 2, "disagree": 0}, "on_each_pair's_order": {"agree": 1, "disagree": 0}, "mean_difference": 0.295, "mean_absolute_difference_as_percent_of_the_mean_size": 6.1, "mean_absolute_difference_in_changes_between_members_as_percent_of_their_mean_size": 7.1}}}]}